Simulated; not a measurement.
{"formula": "Ho2Si4CN6", "space_group": "P2_1/c", "property": "point defect", "of": {"defect": "P on C's site"}, "method": {"name": "r²SCAN supercell at one k-point, searched from several starting structures in PBEsol, corrected for its size, and set against HSE06's band edges", "program": "VASP 6.6.1, with our DFT code for the band edges and the permittivity, and pydefect 0.10.1 for the correction"}, "notes": ["Charges from +1 to −3 were calculated, in a supercell of 104 atoms whose images lie 11.5 Å apart. There, at one mean-value k-point, away from Γ, VASP relaxed 20 defect structures with PBEsol, and then, with r²SCAN, the best at each charge that the defect held. A relaxation stops, often at its first step in the second functional, once it is predicted to gain under 4 meV more in the first or 8 meV in the second, and that gain is counted. One that runs out of steps may have up to 50 meV left. The size correction (after Kumagai and Oba) uses a static permittivity of 14.0 to 18.9 by axis.", "Aligned by the mean electrostatic potential, HSE06's valence-band top lies 0.59 eV below r²SCAN's, and its conduction-band bottom 0.17 eV above r²SCAN's, whose gap is 3.67 eV with the supercell's settings. The 4f electrons of Ho are held in the core, so any band edge, level or trapping that they would bring is left out. Unless it is said below, a deep level stays put while those edges move, so its depth changes by that edge's shift.", "N₂ is taken as no richer than at 1000 K and 1 bar, and all else is at 0 K.", "The remaining notes are on the crystal's structure and ground state.", "Ho is calculated as trivalent, with its 4f electrons held in the core, so their moment and levels are left out. Its PAW file is pslibrary's, regenerated with an added f projector that was set by agreement with VASP.", "The gap in r²SCAN is usually too narrow, but the 4f levels that are left out, above all Pr's and Tb's, can really lie inside a wide gap, and make the real one narrower still."], "caution": "Some of these results are doubtful; see the notes after them.", "values": {"host_band_gap_eV": 4.42, "stable_charges": [1, 0, -1], "further_charges_may_be_stable": true, "transition_levels": [{"charges": "+1/0", "above_valence_band_eV": 3.8, "below_conduction_band_eV": 0.62, "kind": "electron localised at the defect"}, {"charges": "0/-1", "above_valence_band_eV": null, "below_conduction_band_eV": null}], "formation_energy_with_fermi_level_at_valence_band_top_eV": {"+1": 0.31, "0": 4.11, "-1": 8.32}, "formation_energy_with_fermi_level_in_mid_gap_eV": 2.52, "growth_for_these_energies": {"favours_the_defect": "most", "chemical_potentials_from_elements_at_0_K_eV": {"P": -1.67, "C": -0.93}, "in_equilibrium_with": ["elemental Si", "solid Ho₃Si₆N₁₁ (structure by analogy)", "solid HoP from the Materials Project", "solid Si₃N₄ from the Materials Project"]}, "unpaired_electrons": {"+1": 0, "0": 1, "-1": 0}, "capture_of_a_carrier": {"charge_before": 0, "captures": "hole", "zero_phonon_line_eV": 3.8, "relaxation_energy_eV": 0.65, "mean_phonon_energy_meV": 61, "huang_rhys_factor": 10.6, "classical_barrier_to_nonradiative_capture_eV": 3.82, "emission_peak_if_radiative_eV": 3.15, "emission_width_at_300_K_eV": 0.52}}, "structure": {"cell": {"a": 5.901, "b": 9.9, "c": 11.839, "beta": 119.6}, "sites": [["Ho", "4e", 0.1552, 0.0877, 0.4175], ["Ho", "4e", 0.1707, 0.0669, 0.9057], ["Si", "4e", 0.1786, 0.2269, 0.6589], ["Si", "4e", 0.2974, 0.7046, 0.8234], ["Si", "4e", 0.3354, 0.7124, 0.5792], ["Si", "4e", 0.4957, 0.521, 0.2502], ["C", "4e", 0.475, 0.7089, 0.247], ["N", "4e", 0.0056, 0.2099, 0.0014], ["N", "4e", 0.021, 0.2388, 0.2466], ["N", "4e", 0.2023, 0.0532, 0.6362], ["N", "4e", 0.2561, 0.5348, 0.7769], ["N", "4e", 0.4409, 0.5445, 0.6009], ["N", "4e", 0.4598, 0.7126, 0.9902]], "relaxed_in": "r²SCAN", "starting_structure": "a calculated one from the Materials Project"}, "ground_state": {"method": "r²SCAN", "program": "our DFT code", "energy_above_hull_meV_per_atom": 0, "magnetic_order_without_4f_moments": "none"}, "notes_on_the_results": {"notes": ["At the level (+1/0) the electron is localised on a pair of Ho that were 3.64 Å apart. Its energy is taken from the orbital that it fills, in the distorted cell with that orbital empty, since r²SCAN would spread it out, and moves with the conduction-band bottom from r²SCAN to HSE06. The level (0/−1) isn't settled, since if the localised electron comes out too deep, it comes out too near the conduction band. The crossing (+1/−1) doesn't depend on that, and lies 4.00 eV above the valence-band top.", "At a charge of +1, it has 4 Si at 2.13 to 2.19 Å, where C had 4 Si at 1.86 to 1.90 Å. At a charge of −1, it has 4 Si at 2.11 to 2.49 Å, where C had 4 Si at 1.86 to 1.90 Å. At a charge of −2, with one unpaired electron and 68% of the atoms' spin on two Ho, it has 4 Si at 2.12 to 2.52 Å, where C had 4 Si at 1.86 to 1.90 Å. At a charge of 0 the defect has the localised electron. It is shared by two Ho, which close from 3.64 to 3.50 Å and hold 38% and 28% of its orbital.", "At a charge of 0 the defect can capture a hole from the valence-band top, which frees 3.80 eV. The atoms then move, by 3.1 amu^½ Å in mass-weighted distance, and give 0.65 eV to phonons, so the emission peaks at 3.15 eV. Of that relaxation, 0.23 eV is the correction for the cell's size, mostly for the ions' polarisation beyond it. The motion and its forces are only those within the cell. By the forces that set off that motion, the phonons' mean energy is 61 meV, and so the Huang–Rhys factor is 11. That makes the band 0.47 eV wide at half its height in the cold, and 0.52 eV at 300 K. The two states' parabolas cross 3.8 eV up, which is the classical barrier to capture without light. Any error in HSE06's gap passes into these energies. Stiff modes rule the phonons' mean energy, so the Huang–Rhys factor is a lower bound. In our tests in GaN, this method's emission peaks were 0.15 to 0.9 eV too low.", "At a charge of −2 the last electron lies on the host, is repelled by the defect, and is bound by less than the conduction-band bottom moves from r²SCAN to HSE06, so that charge isn't counted. Whether a charge more negative than −1 is stable isn't known, since that turns on an energy that this method can't give.", "These numbers aren't settled, and are only for information. With the Fermi level at the valence-band top, the formation energy came out at 12.74 eV at a charge of −2 and 17.56 eV at −3. Counted from the valence-band top, the runs put the level (0/−1) at 4.21 eV and the level (−1/−2) at 4.42 eV.", "The charge 0 is stable by only 0.21 eV, which is within this method's error, so it may not be stable at all. Only the nearest neighbours are listed, so longer bonds may be left out. HSE06 often makes so wide a gap too narrow, by a few tenths of an eV or, in the widest, by over 2 eV, so levels may lie further from one edge or both than is given, and one just inside the true gap may be missed. The edges' error also passes into the formation energies of charged states, and of those with a shallow or localised carrier."], "on_the_method": {"known_error": "Twenty donors' levels were 0.15 eV from measured ones on average, but the seven deeper than 0.1 eV were 0.4 off and the worst 1.4; formation energies were 0.5 eV off for Schottky and Frenkel pairs, nearly all in halides, and a like calculation of neutral oxygen vacancies was 0.8 eV off."}}, "run_times": {"this_property": ["Our DFT code, r²SCAN single point (52 atoms, 16 k-points): 12 s on 16 vCPUs (Intel Xeon).", "Our DFT code, HSE06 single point with band energies (52 atoms, 8 k-points, bands at 2 k-points): 5.1 min on 16 vCPUs (Intel Xeon).", "Our DFT code, r²SCAN single point with band energies (52 atoms, 45 k-points, bands at 4 k-points): 22 s on 16 vCPUs (Intel Xeon).", "Our DFT code, r²SCAN DFPT Γ-point phonons, permittivity and Born charges with their ground state (52 atoms, 16 k-points, 72-point k-mesh for the field's response in a reduced basis): 91 min on 16 vCPUs (Intel Xeon).", "pydefect, finite-size charge corrections, 29 runs: 2 to 5 s each on 4 vCPUs (AMD EPYC), summing to 88 s.", "Its runs, timed or not, include those on the perfect crystal, and any on an element, but not those behind its hull of competing phases."]}}